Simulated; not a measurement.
{"formula": "Sr2AgN", "space_group": "Cmcm", "property": "electric field gradients and quadrupole couplings", "method": {"name": "r²SCAN", "program": "dft", "known_error": "In our tests on 74 crystals, 83 quadrupole couplings of various elements lay typically 10% from the measured ones, and within 25% four times in five, though small ones can be far off."}, "notes": ["The gradients are for atoms at rest. Vzz is the tensor's principal value of largest size. A coupling is the size of eQVzz/h, for the isotope's tabulated quadrupole moment Q (Stone, IAEA, INDC(NDS)-0833, 2021). A site's number counts its element's sites in the structure's order."], "caution": "Some of these results are doubtful; see the notes after them.", "structure": {"cell": {"a": 3.781, "b": 19.47, "c": 5.261}, "sites": [["Sr", "4c", 0, 0.1046, 0.25], ["Sr", "4c", 0, 0.2848, 0.25], ["Ag", "4c", 0, 0.4653, 0.25], ["N", "4c", 0, 0.6932, 0.25]], "relaxed_in": "r²SCAN", "starting_structure": "a calculated one from the Open Quantum Materials Database"}, "values": {"sites": {"Sr1": {"Vzz_1e21_V_per_m2": 10.1, "asymmetry": 0.37, "isotope": "87Sr", "quadrupole_coupling_size_MHz": 74.5, "highest_NQR_line_MHz": 12.3}, "Sr2": {"Vzz_1e21_V_per_m2": -10.2, "asymmetry": 0.29, "isotope": "87Sr", "quadrupole_coupling_size_MHz": 75.5, "highest_NQR_line_MHz": 12.5}, "Ag": {"Vzz_1e21_V_per_m2": 4.8, "asymmetry": 0.98}, "N": {"Vzz_1e21_V_per_m2": -0.8, "asymmetry": 0.47, "Vzz_axis": "along a", "isotope": "14N", "quadrupole_coupling_size_MHz": 0.397, "highest_NQR_line_MHz": 0.344}}}, "ground_state": {"method": "r²SCAN", "program": "dft", "energy_above_hull_meV_per_atom": 10, "magnetic_order": "none"}, "notes_on_the_results": {"notes": ["By Löwdin's projections, N's p orbital along the axis of Vzz holds 1.41 electrons, and the two across it 1.39 each on average. These counts move charge from anions to cations, so they compare only between sites with like neighbours, and to about 0.03 electron. In our tests an imbalance of under 0.2 electron followed the gradient poorly.", "At Sr1, Sr2 and Ag, a coarser mesh of k-points may change the gradient by up to a quarter, or by 0.04 × 10²¹ V/m² where it is small.", "Where the asymmetry is near 1, Vzz's sign and axis say little.", "The remaining notes are on the crystal's structure and ground state.", "The ground state's bands, in r²SCAN, touch or overlap only slightly, and that functional can close a real gap."]}, "run_times": {"this_property": ["r²SCAN single point with electric field gradients, 2 runs (8 atoms): 13 s (960 k-points) and 22 s (1,980 k-points) on 16 vCPUs (AMD EPYC).", "r²SCAN single point (8 atoms, 450 k-points): 21 s on 4 vCPUs (AMD EPYC).", "Together these used 11 vCPU-minutes."]}}